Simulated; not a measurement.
{"formula": "Ti6Mn5Co", "space_group": "Immm", "property": "magnetic ground state among collinear orders", "method": {"name": "r²SCAN", "program": "dft", "known_error": "On metals of V to Ni other than oxides and halides in our tests, it told rightly whether a magnet has a net moment or is an antiferromagnet in 82 of 96, made strong magnets' net moments 14% too large on average, and gave moments to 13 of 22 that have no magnetic order. Its competing phases and elements may have used any of our builds. Put on one zero, their energies agreed within 0.13 meV per atom in nine of ten, but about one magnetic run in fifty ended in another state."}, "notes": ["The moments are spins alone, and a site's is that within a sphere whose radius is about 0.4 of its atom's shortest bond.", "A label such as Ti1 counts that element's sites, in the structure's order.", "Moments that are too large can reverse the polarisation's sign, as they do in iron.", "r²SCAN puts the magnetic metals Cr, Fe and Co too low in energy beside many of their compounds, so one that has been made can seem unstable, most of all where that element is among its competing phases.", "In our tests r²SCAN made most magnetic metals' net moments too large, a few by over half. A weak moment can be several times too large, and even a large one may not be real."], "caution": "Some of these results are doubtful; see the notes after them.", "structure": {"cell": {"a": 4.238, "b": 6.037, "c": 12.64}, "sites": [["Ti", "4g", 0, 0.2545, 0], ["Ti", "8l", 0, 0.2477, 0.3322], ["Mn", "2b", 0, 0.5, 0.5], ["Mn", "4i", 0, 0, 0.1632], ["Mn", "4j", 0.5, 0, 0.3315], ["Co", "2c", 0.5, 0.5, 0]], "relaxed_in": "r²SCAN", "starting_structure": "a calculated one from the Alexandria database"}, "values": {"magnetic_order": "ferrimagnetic", "kind_of_order_is_decided_in_this_method": true, "net_moment_μB_per_formula_unit": 3.79, "magnetisation_T": 0.27, "site_moments_μB": {"Ti1": -0.69, "Ti2": -0.67, "Mn1": 2.26, "Mn2": 1.83, "Mn3": 1.36, "Co": 0.98}, "spin_polarisation_at_fermi_level_percent": -65, "list_of_orders": [{"order": "parallel spins on Mn1, Mn2, Mn3 and Co with Ti1 and Ti2 opposed", "energy_meV_per_magnetic_atom": 0}, {"order": "spins opposed in none of the Mn1–Mn2 pairs at 2.96 Å, all of the Mn2–Mn3 pairs at 3.00 Å, none of the Co–Mn1 pairs at 3.02 Å and none of the Mn1–Mn1 pairs at 4.24 Å (0.5 to 2.5 μB on Mn)", "energy_meV_per_magnetic_atom": 42}, {"order": "spins opposed in none of the Mn1–Mn2 pairs at 2.96 Å, none of the Mn2–Mn3 pairs at 3.00 Å, half of the Co–Mn1 pairs at 3.02 Å and none of the Mn1–Mn1 pairs at 4.24 Å (0.6 μB on Co)", "energy_meV_per_magnetic_atom": 46}]}, "ground_state": {"method": "r²SCAN", "program": "dft", "energy_above_hull_meV_per_atom": 13}, "notes_on_the_results": {"notes": ["By their coarse meshes of k-points, the list's energies can be several meV off.", "The polarisation is averaged over about 0.1 eV, and is negative since it favours the minority spin.", "This is the lowest state found from 36 collinear starts. The list's distances and energies, per Mn or Co atom, are from rougher runs with fewer k-points, on the structure relaxed from parallel spins. With the two compared states relaxed and with the full k-points, the best other state whose large spins aren't parallel lies 31 meV per Mn or Co atom higher. The list leaves out further states, from +82 up."]}}